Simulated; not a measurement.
{"formula": "LiNbO3", "space_group": "R-3c", "property": "elastic stiffness", "method": {"name": "r²SCAN, from the stresses under strains of about 1% with the atoms relaxed, at 0 K", "program": "dft", "known_error": "In our tests of r²SCAN on semiconductors and insulators without moments, the bulk modulus was typically 6% from the measured one (167 crystals), and the shear modulus 4%, mostly too high (57)."}, "notes": ["The constants are the independent ones, in Voigt's notation, with x along a and y in the plane of a and b.", "The first three moduli are a polycrystal's, as Hill's means of Reuss's and Voigt's bounds, and they give the sound speeds and the Debye temperature. The hydrostatic bulk modulus is a single crystal's, in the limit of zero pressure. The minimum conductivity is Cahill's estimate of what vibrations alone would carry in the same solid fully disordered, at high temperature, and isn't the crystal's.", "An elastically stable crystal can still have unstable vibrations.", "The remaining notes are on the crystal's structure and ground state.", "The gap in r²SCAN is typically 20 to 30% too narrow, by our tests."], "structure": {"cell": {"a": 5.185, "c": 13.689}, "sites": [["Li", "6a", 0, 0, 0.25], ["Nb", "6b", 0, 0, 0], ["O", "18e", 0.3785, 0, 0.25]], "relaxed_in": "r²SCAN", "starting_structure": "a calculated one from the Materials Project"}, "values": {"bulk_modulus_GPa": 159, "shear_modulus_GPa": 103, "young_modulus_GPa": 254, "poisson_ratio": 0.23, "elastically_stable": true, "elastic_constants_GPa": {"C11": 294, "C12": 72.7, "C13": 104, "C33": 283, "C44": 113, "C14": -32.9}, "density_g_per_cm3": 4.62, "hydrostatic_bulk_modulus_GPa": 159, "bulk_modulus_bounds_GPa": [159, 159], "shear_modulus_bounds_GPa": [98.5, 107], "universal_anisotropy_index": 0.42, "bulk_over_shear_modulus": 1.55, "young_moduli_along_x_y_z_GPa": [239, 239, 224], "linear_compressibilities_along_x_y_z_per_TPa": [2.18, 2.18, 1.93], "longitudinal_sound_speed_km_per_s": 8.0, "transverse_sound_speed_km_per_s": 4.71, "mean_sound_speed_km_per_s": 5.22, "debye_temperature_K": 707, "minimum_lattice_thermal_conductivity_W_per_m_K": 2.0}, "measured": ["Measured on LiNbO3 (R3c): Debye temperature 503 K.", "Measured on LiNbO3 (R3c): Debye temperature 583 K (4 to 10 K, calorimetric, niobium-rich crystal, heat capacity).", "Measured on LiNbO3 (hexagonal, R3c): Debye temperature 560 K (single crystal).", "Measured on LiNbO3 (R3c): Poisson's ratio 0.25.", "Measured on LiNbO3 (R3c): Young's modulus 170 GPa.", "Measured on LiNbO3 (trigonal, R3c): bulk modulus 117.38 GPa (single crystal, 298 K, Hill average of single-crystal constants, adiabatic, ultrasonic pulse).", "Measured on LiNbO3 (R3c): bulk modulus 112 GPa.", "Measured on LiNbO3 (trigonal, R3c): density 4.64 g/cm³ (X-ray density).", "Measured on LiNbO3 (trigonal 3m, R3c): density 4.64 g/cm³ (single crystal).", "Measured on LiNbO3 (R3c): longitudinal speed of sound 6570 m/s.", "Measured on LiNbO3 (R3c): longitudinal speed of sound 6.57 km/s (acoustic velocity for backward Brillouin scattering).", "Measured on LiNbO3 (R3c): longitudinal speed of sound 6570 m/s, or 6.57 km/s.", "Measured on LiNbO3 (trigonal, R3c): shear modulus 66.86 GPa (single crystal, 298 K, Hill average of single-crystal constants, adiabatic, ultrasonic pulse).", "Measured on LiNbO3 (R3c): shear modulus 68 GPa.", "Measured on LiNbO3 (trigonal, R3c): transverse speed of sound 3.777 km/s (single crystal, 293 K, Hill average of single-crystal constants, adiabatic, resonance)."], "ground_state": {"method": "r²SCAN", "program": "dft", "energy_above_hull_meV_per_atom": 32, "magnetic_order": "none"}, "notes_on_the_results": {"notes": ["The remaining notes are on the crystal's structure and ground state.", "The crystal lies 32 meV per atom above another structure of this formula, a measured one (COD 2101175) in space group R3c."]}, "run_times": {"this_property": ["r²SCAN relaxation in a fixed cell for the elastic constants, 4 runs (10 atoms, 6×6×6 k-mesh, 5 steps): 8 to 37 s each on 16 vCPUs, summing to 86 s.", "r²SCAN relaxation in a fixed cell for the elastic constants (10 atoms, 6×6×6 k-mesh, 1 step): 5 s on 4 vCPUs (AMD EPYC).", "Together these used 23 vCPU-minutes."]}}